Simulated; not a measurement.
{"formula": "LaFe2Ga", "space_group": "Pmma", "property": "magnetic moments under pressure", "method": {"name": "r²SCAN, from cells of slightly less and more volume with the shape and atoms relaxed, at 0 K", "program": "dft", "known_error": "In our tests of r²SCAN on three strongly magnetic metals, the net moment's fall with pressure was within 12% of the measured one in two of them, but three times too small in YFe₂, and in 29 crystals whose d ln m/d ln V was 1 or more, another meta-GGA found no magnetic order in half, and typically differed by a factor of two in the rest."}, "notes": ["The remaining notes are on the crystal's structure and ground state.", "r²SCAN puts the magnetic metals Cr, Fe and Co too low in energy beside many of their compounds, so one that has been made can seem unstable, most of all where that element is among its competing phases.", "r²SCAN can give a metal moments that are too large, or that the real one lacks, and can choose the wrong order."], "caution": "The crystal's structure or ground state is in some doubt; see the notes after the results.", "values": {"log_moment_slope_with_log_volume": 0.67, "hydrostatic_bulk_modulus_GPa": 74.2}, "structure": {"cell": {"a": 5.176, "b": 4.007, "c": 7.266}, "sites": [["La", "2e", 0.25, 0, 0.3274], ["Fe", "2b", 0, 0.5, 0], ["Fe", "2e", 0.25, 0, 0.9167], ["Ga", "2f", 0.25, 0.5, 0.6988]], "relaxed_in": "r²SCAN", "starting_structure": "a calculated one from the Alexandria database"}, "ground_state": {"method": "r²SCAN", "program": "dft", "energy_above_hull_meV_per_atom": 92, "magnetic_order": "ferromagnetic", "kind_of_order_is_decided_in_this_method": false}, "notes_on_the_results": {"notes": ["With 2% less and more volume (steps of 0.02 in ln V), and the shape and atoms relaxed, in the same magnetic order, the pressure changes by +1.56 and −1.41 GPa, which is a bulk modulus of 74.2 GPa. Each 1% of volume changes a by 0.34%, b by 0.20% and c by 0.46%.", "The integral of the spin density's size, which is 1.54 μB per atom, changes by −1.35% when squeezed and by +1.31% when stretched, so d ln m/d ln V is 0.67. The net moment changes by −0.055 and +0.057 μB per formula unit.", "The remaining notes are on the crystal's structure and ground state.", "The magnetic order is undecided, since the lowest states are too close to rank with confidence."]}, "run_times": {"this_property": ["r²SCAN relaxation in a fixed cell, 6 runs (8 atoms, 560 k-points, spin-polarised): from 17 s (2 steps) to 39 s (4 steps) on 16 vCPUs (AMD EPYC), summing to 2.9 min."]}}